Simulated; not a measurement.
{"formula": "Ti2NiIrCu2Ga2", "space_group": "P-4m2", "property": "electric field gradients and quadrupole couplings", "method": {"name": "r²SCAN", "program": "our DFT code", "known_error": "These runs use's own PAW data, which differ from the ground state's."}, "notes": ["The gradients are for atoms at rest. Vzz is the tensor's principal value of largest size. A coupling is the size of eQVzz/h, for the isotope's tabulated quadrupole moment Q (Stone, IAEA, INDC(NDS)-0833, 2021). A site's number counts its element's sites in the structure's order.", "Spin–orbit coupling is left out, which can move the gradients at and beside Ir. In our tests it moved some heavy elements' by next to nothing, and Bi's in Bi₂Se₃ by over half."], "caution": "Some of these results are doubtful; see the notes after them.", "values": {"sites": {"Ti": {"Vzz_1e21_V_per_m2": -1.59, "asymmetry": 0.97, "isotope": "49Ti", "quadrupole_coupling_size_MHz": 9.51, "highest_NQR_line_MHz": 1.83}, "Ni": {"Vzz_1e21_V_per_m2": -0.15, "asymmetry": 0.0, "isotope": "61Ni", "quadrupole_coupling_size_MHz": 0.605, "highest_NQR_line_MHz": 0.303}, "Ir": {"Vzz_1e21_V_per_m2": 0.49, "asymmetry": 0.0, "Vzz_axis": "along c", "isotope": "191Ir", "quadrupole_coupling_size_MHz": 9.76, "highest_NQR_line_MHz": 4.88}, "Cu1": {"Vzz_1e21_V_per_m2": 0.17, "asymmetry": 0.0, "isotope": "63Cu", "quadrupole_coupling_size_MHz": 0.924, "highest_NQR_line_MHz": 0.462}, "Cu2": {"Vzz_1e21_V_per_m2": 1.25, "asymmetry": 0.0, "isotope": "63Cu", "quadrupole_coupling_size_MHz": 6.65, "highest_NQR_line_MHz": 3.32}, "Ga": {"Vzz_1e21_V_per_m2": -0.66, "asymmetry": 0.43, "isotope": "69Ga", "quadrupole_coupling_size_MHz": 2.74, "highest_NQR_line_MHz": 1.41}}}, "structure": {"cell": {"a": 4.201, "c": 6.071}, "sites": [["Ti", "2g", 0, 0.5, 0.2459], ["Ni", "1a", 0, 0, 0], ["Ir", "1c", 0.5, 0.5, 0.5], ["Cu", "1b", 0.5, 0.5, 0], ["Cu", "1d", 0, 0, 0.5], ["Ga", "2g", 0, 0.5, 0.7634]], "relaxed_in": "r²SCAN", "starting_structure": "a calculated one from the Open Quantum Materials Database"}, "ground_state": {"method": "r²SCAN", "program": "our DFT code", "energy_above_hull_meV_per_atom": 77, "magnetic_order": "none"}, "notes_on_the_results": {"notes": ["By Löwdin's projections in our DFT code, Ir's d orbitals hold 8.08 electrons, and dxy + dx²−y² − (dxz + dyz)/2 − dz² is 0.00, with z along the axis of Vzz. These counts move charge from anions to cations, so they compare only between sites with like neighbours, and to about 0.03 electron. A positive imbalance makes Vzz more positive, but uneven p orbitals, which aren't counted, often outweigh it.", "The gradient at Ir is less sure than the known error says.", "The gradient at Ni is less sure than the known error says. In our repeats of gradients over 0.3 × 10²¹ V/m² that passed our other checks, our DFT code's and VASP's sizes differed by over a quarter at 17 of 48 sites of Ni, against 4% of the sites of most other elements.", "At Ti, Ni, Cu1, Cu2 and Ga, a coarser mesh of k-points may change the gradient by up to a quarter, or by 0.04 × 10²¹ V/m² where it is small.", "Where the asymmetry is near 1, Vzz's sign and axis say little."]}, "run_times": {"this_property": ["Our DFT code, r²SCAN single point with electric field gradients (8 atoms, 3,528 k-points): 99 s on 4 vCPUs (Intel Xeon).", "Our DFT code, r²SCAN single point with electric field gradients on a coarser k-mesh as a check (8 atoms, 1,694 k-points): 85 s on 4 vCPUs (Intel Xeon).", "Our DFT code, r²SCAN single point (8 atoms, 810 k-points): 50 s on 4 vCPUs (AMD EPYC).", "Together these used 16 vCPU-minutes."]}}